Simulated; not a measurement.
{"formula": "NiPdF6", "space_group": "R-3", "property": "surface energy and band edges", "of": {"face": "(1 0 -1 1)", "termination": "half a plane of Ni, with F at 0.42 Å beneath it as cut"}, "method": {"name": "r²SCAN+U (U = 2.4 eV on Ni) on a slab, with HSE06 for the band edges that are marked so", "program": "dft", "known_error": "Magnets with a gap are untested, and on ten faces of other crystals ionisation energies were on average 0.8 eV too low in r²SCAN and 0.4 eV off in HSE06, and up to 1.7 and 1.1 too low. No slab in those tests had a U."}, "notes": ["The slab was started in the crystal's magnetic order, and no other was tried at the face.", "The band edges are the crystal's own, and leave out the face's states in the gap.", "The moments are sizes, for each element's outermost atoms, however deep those lie. Each is within a sphere whose radius is about 0.4 of its atom's shortest bond, so a change in that bond at the face changes the value by that alone.", "The cut leaves half of one plane on each side, and a face that ends in a whole plane can have very different values.", "The cut breaks 12.9 Ni–F (1.99 Å) bonds per nm², for the two new faces together.", "With a U, the d or f electrons at a face may have several states, and no other was sought.", "The slab is bare and stoichiometric. A learned potential (PET-OMat) chose its cut and starting positions, from which r²SCAN+U relaxed it, with its middle held. A reconstruction may have been missed.", "The remaining notes are on the crystal's structure and ground state.", "In our tests on five chlorides and bromides, the gap in r²SCAN with a U was up to 1.5 eV too narrow. We have tested no fluoride, whose gap may be several eV too narrow.", "r²SCAN+U can choose the wrong magnetic order, or give one to a crystal that really has none."], "caution": "Some of these results are doubtful; see the notes after them.", "structure": {"cell": {"a": 4.897, "c": 13.543}, "sites": [["Ni", "3a", 0, 0, 0], ["Pd", "3b", 0, 0, 0.5], ["F", "18f", -0.0077, 0.3449, 0.751]], "relaxed_in": "r²SCAN+U (U = 2.4 eV on Ni)", "starting_structure": "a calculated one from the Materials Cloud three-dimensional crystals database, as copied in the data set Massive Atomic Diversity", "slab": {"atoms": 80, "thickness_A": 20.2, "surface_cell": {"a": 4.9, "b": 9.46, "gamma": 90.0}}}, "values": {"surface_energy_J_per_m2": 0.86, "ionisation_energy_eV": 9.72, "electron_affinity_eV": 7.59, "ionisation_energy_hse06_eV": 10.61, "electron_affinity_hse06_eV": 7.25, "gap_at_face_eV": 1.32, "filled_surface_states_above_valence_top_eV": 0.81, "tensile_surface_stress_averaged_over_directions_N_per_m": -1.3, "outer_atoms_move_out_from_slab_middle_A": {"Ni": -1.45}, "moment_within_spheres_of_topmost_atoms_μB": {"Ni": 1.7}, "their_moment_within_spheres_in_the_crystal_μB": {"Ni": 1.73}}, "ground_state": {"method": "r²SCAN+U", "program": "dft", "energy_above_hull_meV_per_atom": 0, "magnetic_order": "ferromagnetic"}, "notes_on_the_results": {"notes": ["Relaxing forms new Ni–F bonds of 2.03 Å in place of severed ones.", "It moves Ni atoms by up to 1.5 Å, so the values are of a face that has rearranged, and may no longer end as it was cut."]}, "run_times": {"this_property": ["The learned potential PET-OMat, first guess at the structure, which DFT may not use (8 atoms): 11 s on 4 vCPUs (AMD EPYC).", "The learned potential PET-OMat, screening and relaxations of candidate slabs, 3 runs (at most 96 atoms): from 63 s (1 face) to 9.3 min (14 faces) on 16 vCPUs, summing to 12 min.", "r²SCAN+U relaxation in a fixed cell, 6 runs (spin-polarised, cell with vacuum): from 28 s (24 atoms, 16 k-points, 7 steps) to 3.3 min (80 atoms, 8 k-points, 4 steps) on 16 vCPUs, summing to 8.6 min.", "r²SCAN+U single point, 10 runs (spin-polarised): from 15 s (16 atoms, 90 k-points) to 1.7 min (80 atoms, 15 k-points, cell with vacuum) on 16 vCPUs (AMD EPYC), summing to 7.6 min.", "r²SCAN+U single point, 2 runs (spin-polarised): 17 s (8 atoms, 140 k-points) and 37 s (16 atoms, 90 k-points) on 4 vCPUs (AMD EPYC).", "r²SCAN+U single point with band energies, 3 runs (spin-polarised, cell with vacuum): from 88 s (40 atoms, 20 k-points, bands at 38 k-points) to 3.3 min (80 atoms, 15 k-points, bands at 22 k-points) on 16 vCPUs (AMD EPYC), summing to 8.0 min.", "r²SCAN+U single point with band energies (8 atoms, 98 k-points, bands at 1 k-point, spin-polarised): 8 s on 4 vCPUs (AMD EPYC).", "HSE06 single point with band energies (8 atoms, 98 k-points, bands at 3 k-points, spin-polarised): 26 s on 16 vCPUs (AMD EPYC).", "HSE06 single point, 3 runs (spin-polarised, cell with vacuum): from 9.1 min (24 atoms, 9 k-points) to 67 min (48 atoms, 6 k-points) on 16 vCPUs (AMD EPYC), summing to 2.0 h.", "Together these used 42 vCPU-hours.", "These runs were for 3 cuts of its faces together."]}}